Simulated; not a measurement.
{"formula": "Cs3TlMn2Br8", "space_group": "P-3m1", "property": "band gap", "method": {"name": "HSE06, without phonons or spin–orbit coupling, but for the values that name the coupling", "program": "dft", "known_error": "In our tests on 44 magnetic insulators of 3d metals, HSE06 missed the measured gap, mostly an edge of absorption, by 0.7 eV on average, and was usually too wide."}, "notes": ["Excitations within a partly filled d shell can absorb light far below this gap.", "That is with the moments along c, and is only an estimate, since a magnet's band edges may be other states in the two methods.", "The remaining notes are on the crystal's structure and ground state.", "r²SCAN+U+rVV10 can choose the wrong magnetic order, or give one to a crystal that really has none."], "values": {"band_gap_eV": 4.47, "gap_type": "indirect", "valence_top_at": "K", "conduction_bottom_at": "L", "least_direct_gap_eV": 4.55, "least_direct_gap_at": "M", "band_gap_with_spin_orbit_eV": 4.18, "sizes_of_the_largest_moments_within_atomic_spheres_μB": {"Mn": 4.37}}, "structure": {"cell": {"a": 7.866, "c": 10.251}, "sites": [["Cs", "1a", 0, 0, 0], ["Cs", "2d", "1/3", "2/3", 0.3914], ["Tl", "1b", 0, 0, 0.5], ["Mn", "2d", "1/3", "2/3", 0.8177], ["Br", "2d", "1/3", "2/3", 0.0558], ["Br", "6i", 0.1689, 0.8311, 0.7064]], "relaxed_in": "r²SCAN+U+rVV10 (U = 1.7 eV on Mn)", "starting_structure": "a calculated one from the Alexandria database"}, "ground_state": {"method": "r²SCAN+U+rVV10", "program": "dft", "energy_above_hull_meV_per_atom": 79, "band_gap_eV": 3.93, "band_gap_with_spin_orbit_eV": 3.64, "magnetic_order": "antiferromagnetic"}, "notes_on_the_results": {"notes": ["The gap with spin–orbit coupling is HSE06's, less the 0.29 eV that the coupling takes from the gap in r²SCAN+U+rVV10 on this structure."]}, "run_times": {"this_property": ["HSE06 single point with band energies (14 atoms, 18 k-points, bands at 2 k-points, spin-polarised): 85 s on 16 vCPUs (Intel Xeon)."]}}